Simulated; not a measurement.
{"formula": "Al11O15N", "space_group": "P1", "property": "point defect", "of": {"defect": "Si on Al's site", "site": ["Al", "1a", 0.5196, 0.236, 0.8568]}, "method": {"name": "r²SCAN supercell at one k-point, searched from several starting structures in PBEsol, corrected for its size, and set against HSE06's band edges", "program": "VASP 6.6.1, with our DFT code for the band edges and the permittivity, and pydefect 0.10.1 for the correction"}, "notes": ["But for a few atoms, the crystal's cell is nearly 2 copies of a smaller one. The smaller cell's bands and phonon branches are folded into this one's zone, so a gap may be direct, or a state or mode lie at Γ, only by that folding.", "The remaining notes are on the crystal's structure and ground state.", "The gap in r²SCAN is typically 20 to 30% too narrow, by our tests."], "caution": "Some of these results are doubtful; see the notes after them.", "structure": {"cell": {"a": 5.58, "b": 5.642, "c": 7.872, "alpha": 89.85, "beta": 88.84, "gamma": 89.77}, "sites": [["Al", "1a", 0, 0, 0], ["Al", "1a", 0.0009, 0.4875, 0.0002], ["Al", "1a", 0.0145, 0.2455, 0.6168], ["Al", "1a", 0.0311, 0.7396, 0.3555], ["Al", "1a", 0.2668, 0.2421, 0.2382], ["Al", "1a", 0.2721, 0.7498, 0.7372], ["Al", "1a", 0.5007, 0.745, 0.1191], ["Al", "1a", 0.5196, 0.236, 0.8568], ["Al", "1a", 0.5343, 0.002, 0.4844], ["Al", "1a", 0.5328, 0.4884, 0.4743], ["Al", "1a", 0.7596, 0.7499, 0.738], ["O", "1a", 0.0163, 0.9745, 0.7453], ["O", "1a", 0.0171, 0.5157, 0.7461], ["O", "1a", 0.035, 0.4869, 0.2278], ["O", "1a", 0.0365, 0.9951, 0.2283], ["O", "1a", 0.242, 0.7405, 0.978], ["O", "1a", 0.2484, 0.2436, 0.9927], ["O", "1a", 0.2812, 0.2465, 0.4818], ["O", "1a", 0.283, 0.7342, 0.4968], ["O", "1a", 0.497, 0.4889, 0.245], ["O", "1a", 0.4975, 0.9958, 0.2508], ["O", "1a", 0.5161, 0.5079, 0.7297], ["O", "1a", 0.7531, 0.2488, 0.4987], ["O", "1a", 0.7619, 0.7383, 0.4896], ["O", "1a", 0.7754, 0.7425, 0.9853], ["O", "1a", 0.7877, 0.2458, 0.972], ["N", "1a", 0.5149, 0.9737, 0.727]], "relaxed_in": "r²SCAN", "starting_structure": "a calculated one from the Materials Project"}, "values": {"host_band_gap_eV": 5.96, "stable_charges": null, "transition_levels": [{"charges": "+1/0", "above_valence_band_eV": null, "below_conduction_band_eV": null}, {"charges": "0/-1", "above_valence_band_eV": null, "below_conduction_band_eV": null}], "formation_energy_with_fermi_level_at_valence_band_top_eV": {"+1": -2.71, "0": null, "-1": 7.84}, "formation_energy_with_fermi_level_in_mid_gap_eV": 0.26, "growth_for_these_energies": {"favours_the_defect": "most", "chemical_potentials_from_elements_at_0_K_eV": {"Si": 0.0, "Al": -1.02}, "in_equilibrium_with": ["the phases into which the crystal would decompose, in its place", "elemental Si", "solid AlN from the Materials Project", "solid Si₃N₄ from the Materials Project"]}, "unpaired_electrons": {"+1": 0, "0": 1, "-1": 0}}, "ground_state": {"method": "r²SCAN", "program": "our DFT code", "energy_above_hull_meV_per_atom": 53, "magnetic_order": "none"}, "notes_on_the_results": {"notes": ["Charges from +1 to −1 were calculated, in a supercell of 108 atoms whose images lie 11.1 Å apart. There, at one mean-value k-point, away from Γ, VASP relaxed 13 defect structures with PBEsol, and then, with r²SCAN, the best at each charge that the defect held. A relaxation stops, often at its first step in the second functional, once it is predicted to gain under 4 meV more in the first or 8 meV in the second, and that gain is counted. One that runs out of steps may have up to 50 meV left. The size correction (after Kumagai and Oba) uses a static permittivity of 8.5 to 9.1 by axis. Of three sites it is on the one that is lowest at a charge of +1, by 0.32 and 0.42 eV in PBEsol. Its other charges were started only there, and on another site its levels may differ. Of the eleven sites that Al has, only three were calculated.", "Aligned by the mean electrostatic potential, HSE06's valence-band top lies 0.82 eV below r²SCAN's, and its conduction-band bottom 0.07 eV above r²SCAN's, whose gap is 5.06 eV with the supercell's settings. Unless it is said below, a deep level stays put while those edges move, so its depth changes by that edge's shift.", "The charges' crossing (+1/−1) lies 5.28 eV above the valence-band top.", "At a charge of +1, it has 3 O at 1.66 to 1.72 Å and 1 N at 1.69 Å, where Al had 3 O at 1.77 to 1.84 Å and 1 N at 1.80 Å. At a charge of −1, it has 2 O at 1.71 to 1.80 Å and 1 N at 1.73 Å, where Al had 3 O at 1.77 to 1.84 Å and 1 N at 1.80 Å (of which 1 O is now 2.85 Å away), and lies 0.9 Å off the site. At a charge of 0 the defect has the localised electron. 37% of its orbital is on one Si, with 43% in all on three O nearby. The Si's 3 bonds to O, of 1.66 to 1.72 Å, lengthen by between 0.06 and 0.21 Å, and its bond to N, of 1.69 Å, lengthens by 0.08 Å. The Si moves 0.20 Å relative to those neighbours.", "These energies put the crystal 53 meV per atom above its competing phases of other formulas, so it is taken as level with them, which narrows the chemical potentials' range or fixes them.", "The following capture's numbers are only for information, and aren't settled, since the energy of one of its two charges isn't. At a charge of 0 the defect can capture a hole from the valence-band top, which frees 5.07 eV. The atoms then move, by 2.5 amu^½ Å in mass-weighted distance, and give 2.61 eV to phonons, so the emission peaks at 2.46 eV. Of that relaxation, 0.43 eV is the correction for the cell's size, mostly for the ions' polarisation beyond it. The motion and its forces are only those within the cell. By the forces that set off that motion, the phonons' mean energy is 76 meV, and so the Huang–Rhys factor is 35. That makes the band 1.05 eV wide at half its height in the cold, and 1.11 eV at 300 K. The two states' parabolas cross 0.58 eV up, which is the classical barrier to capture without light. Any error in HSE06's gap passes into these energies.", "At a charge of 0 the electron is loosely trapped. In our tests such ones came out up to 1.1 eV deeper than in HSE06, so that charge's energy and levels aren't settled.", "These numbers aren't settled, and are only for information. The charges that came out stable are +1, 0 and −1. With the Fermi level at the valence-band top, the formation energy came out at 2.36 eV at a charge of 0. A localised carrier's energy is from an orbital of the distorted cell without it, and moves with its band edge from r²SCAN to HSE06. Counted from the valence-band top, the runs put the level (+1/0) at 5.07 eV and the level (0/−1) at 5.48 eV.", "N₂ and O₂ are taken as no richer than at 1000 K and 1 bar, and all else is at 0 K. With the Fermi level less than 2.71 eV above the valence-band top its energy is below zero, so it would form until it had pushed the Fermi level back. No growth is in equilibrium with so unstable a crystal. Its own atoms' chemical potentials are on average 0.05 eV higher than those that are used, and one element's may be many times that, which would shift the formation energies, but not the levels.", "Only the nearest neighbours are listed, so longer bonds may be left out. HSE06 often makes so wide a gap too narrow, by a few tenths of an eV or, in the widest, by over 2 eV, so levels may lie further from one edge or both than is given, and one just inside the true gap may be missed. The edges' error also passes into the formation energies of charged states, and of those with a shallow or localised carrier."], "on_the_method": {"known_error": "Twenty donors' levels were 0.15 eV from measured ones on average, but the seven deeper than 0.1 eV were 0.4 off and the worst 1.4; formation energies were 0.5 eV off for Schottky and Frenkel pairs, nearly all in halides, and a like calculation of neutral oxygen vacancies was 0.8 eV off."}}, "run_times": {"this_property": ["Our DFT code, r²SCAN single point (27 atoms, 36 k-points): 31 s on 4 vCPUs (Intel Xeon Platinum 8375C).", "Our DFT code, HSE06 single point with band energies (27 atoms, 24 k-points, bands at 1 k-point): 1.7 min on 16 vCPUs (AMD EPYC).", "Our DFT code, r²SCAN single point with band energies (27 atoms, 72 k-points, bands at 4 k-points): 13 s on 16 vCPUs (AMD EPYC).", "Our DFT code, r²SCAN DFPT Γ-point phonons, permittivity and Born charges with their ground state (27 atoms, 36 k-points, further k-points of its own for the field's response): 62 s on 16 vCPUs (AMD EPYC).", "pydefect, finite-size charge corrections, 15 runs: 2 to 3 s each on 4 vCPUs (AMD EPYC), summing to 35 s.", "Its runs, timed or not, include those on the perfect crystal, and any on an element, but not those behind its hull of competing phases."]}}